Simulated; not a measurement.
{"formula": "VRh6Sn", "space_group": "P4/mmm", "property": "magnetic ground state among collinear orders", "method": {"name": "r²SCAN", "program": "dft", "known_error": "On metals of V to Ni other than oxides and halides in our tests, it told rightly whether a magnet has a net moment or is an antiferromagnet in 82 of 96, made strong magnets' net moments 14% too large on average, and gave moments to 13 of 22 that have no magnetic order. Its competing phases and elements may have used any of our builds. Put on one zero, their energies agreed within 0.13 meV per atom in nine of ten, but about one magnetic run in fifty ended in another state."}, "notes": ["The values leave out spin–orbit coupling."], "values": {"magnetic_order": "none", "kind_of_order_is_decided_in_this_method": true, "net_moment_μB_per_formula_unit": 0.0}, "structure": {"cell": {"a": 3.845, "c": 7.715}, "sites": [["V", "1a", 0, 0, 0], ["Rh", "1c", 0.5, 0.5, 0], ["Rh", "1d", 0.5, 0.5, 0.5], ["Rh", "4i", 0, 0.5, 0.2344], ["Sn", "1b", 0, 0, 0.5]], "relaxed_in": "r²SCAN", "starting_structure": "a calculated one from the Alexandria database"}, "ground_state": {"method": "r²SCAN", "program": "dft", "energy_above_hull_meV_per_atom": 0}, "notes_on_the_results": {"notes": ["No lower state came from starting with parallel spins."]}}